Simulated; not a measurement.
{"formula": "Zr3ZnAl3Ge2", "space_group": "P-62m", "property": "electric field gradients and quadrupole couplings", "method": {"name": "r²SCAN", "program": "dft", "known_error": "In our tests on 74 crystals, 83 quadrupole couplings of various elements lay typically 10% from the measured ones, and within 25% four times in five, though small ones can be far off."}, "notes": ["The gradients are for atoms at rest. Vzz is the tensor's principal value of largest size. A coupling is the size of eQVzz/h, for the isotope's tabulated quadrupole moment Q (Stone, IAEA, INDC(NDS)-0833, 2021)."], "caution": "Some of these results are doubtful; see the notes after them.", "values": {"sites": {"Zr": {"Vzz_1e21_V_per_m2": -0.98, "asymmetry": 0.3, "isotope": "91Zr", "quadrupole_coupling_size_MHz": 4.16, "highest_NQR_line_MHz": 1.23}, "Zn": {"Vzz_1e21_V_per_m2": 0.2, "asymmetry": 0.0, "isotope": "67Zn", "quadrupole_coupling_size_MHz": 0.599, "highest_NQR_line_MHz": 0.18}, "Al": {"Vzz_1e21_V_per_m2": 0.98, "asymmetry": 0.9, "Vzz_axis": "at right angles to c", "isotope": "27Al", "quadrupole_coupling_size_MHz": 3.46, "highest_NQR_line_MHz": 0.93}, "Ge": {"Vzz_1e21_V_per_m2": -5.75, "asymmetry": 0.0, "isotope": "73Ge", "quadrupole_coupling_size_MHz": 27.3, "highest_NQR_line_MHz": 4.54}}}, "structure": {"cell": {"a": 6.858, "c": 3.828}, "sites": [["Zr", "3f", 0.3932, 0, 0], ["Zn", "1a", 0, 0, 0], ["Al", "3g", 0.7477, 0, 0.5], ["Ge", "2d", "1/3", "2/3", 0.5]], "relaxed_in": "r²SCAN", "starting_structure": "a calculated one from the Alexandria database"}, "ground_state": {"method": "r²SCAN", "program": "dft", "energy_above_hull_meV_per_atom": 74, "magnetic_order": "none"}, "notes_on_the_results": {"notes": ["By Löwdin's projections, Al's p orbital along the axis of Vzz holds 0.74 electrons, and the two across it 0.84 each on average. These counts move charge from anions to cations, so they compare only between sites with like neighbours, and to about 0.03 electron. In our tests an imbalance of under 0.2 electron followed the gradient poorly.", "At Zr, Zn and Ge, a coarser mesh of k-points may change the gradient by up to a quarter, or by 0.04 × 10²¹ V/m² where it is small.", "Where the asymmetry is near 1, Vzz's sign and axis say little."]}, "run_times": {"this_property": ["r²SCAN single point with electric field gradients (9 atoms, 3,024 k-points): 27 s on 16 vCPUs (Intel Xeon).", "r²SCAN single point with electric field gradients (9 atoms, 1,700 k-points): 26 s on 4 vCPUs (AMD EPYC).", "r²SCAN single point (9 atoms, 637 k-points): 20 s on 4 vCPUs (AMD EPYC).", "Together these used 10 vCPU-minutes."]}}